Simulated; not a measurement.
{"formula": "InNbO4", "space_group": "P2/c", "property": "vacancy", "of": {"defect": "Nb vacancy", "charge": 0}, "method": {"name": "r²SCAN supercell, relaxed in a fixed cell", "program": "our DFT code", "known_error": "In 25 pure metals the vacancy's energy was 0.3 eV from the measured one on average and up to 1.1 eV off, and five vacancies other than O's in compounds with a gap were 0.2 to 1.1 eV too low; no alloy or metallic compound was checked, and of magnetic compounds only two oxides, whose O vacancies were 0.3 and 0.9 eV too high."}, "notes": ["It is in a supercell of 96 atoms that repeats every 11.3 Å.", "In the compound the chemical potential of Nb is at most its element's, and wherever it is lower, the vacancy costs less by as much.", "Only the neutral defect was calculated, though in a crystal with a gap a charged one may cost less.", "The remaining notes are on the crystal's structure and ground state.", "In a wide-gap oxide of Ti, V, Nb, Ta, Mo or W, the gap in r²SCAN is typically 0 to 15% below the measured edge of absorption, by our tests."], "caution": "Some of these results are doubtful; see the notes after them.", "structure": {"cell": {"a": 4.858, "b": 5.798, "c": 5.153, "beta": 91.02}, "sites": [["In", "2e", 0, 0.1811, 0.25], ["Nb", "2f", 0.5, 0.6782, 0.25], ["O", "4g", 0.2403, 0.1188, 0.5985], ["O", "4g", 0.2851, 0.3974, 0.0615]], "relaxed_in": "r²SCAN", "starting_structure": "a measured one from the Crystallography Open Database"}, "values": {"formation_energy_with_its_atom_put_in_its_element_eV": 15.15, "the_same_with_no_atom_moved_eV": 18.8, "element_as": "bcc Nb (space group Im-3m)", "change_of_net_moment_muB": 1.0, "is_lower_by_another_search": true}, "ground_state": {"method": "r²SCAN", "program": "our DFT code", "energy_above_hull_meV_per_atom": 0, "magnetic_order": "none"}, "notes_on_the_results": {"notes": ["Relaxing moves the nearest atoms: 6 O by between 1.11 Å inwards and 0.27 Å outwards. That counts only the distance from the site, and the whole move is up to 1.80 Å. The distances that shorten by 0.4 Å or more, to under 3.6 Å, are 1 O–O from 2.94 to 1.29 Å, 1 O–O from 2.89 to 1.42 Å, 1 Nb–O from 4.82 to 3.25 Å, 1 In–O from 3.59 to 3.04 Å, 1 In–O from 4.96 to 3.42 Å, 1 O–O from 2.94 to 2.28 Å and 2 more, which may include new bonds.", "The crystal's gap in r²SCAN is 3.77 eV, and the vacancy leaves 2.0 electrons in it, about 0.5 eV above the valence band, and 1.0 empty states in it, about 1.8 eV above the valence band. Further empty levels lie down to about 0.1 eV under the conduction band, and further filled levels lie up to about 0.2 eV above the valence band.", "Many real oxides, nitrides and halides trap a hole on one or two anions beside a cation's vacancy, and a functional without exact exchange tends to spread it. So such a vacancy's empty levels may lie much deeper in the gap, and nothing here shows that it is a shallow acceptor.", "A learned potential (PET-OMat) gave DFT its first guess. It also pushed the atoms around this vacancy to look for other minima, and the lowest that it reached in that way led DFT to the form that counts. Such a search can miss a still lower one. Six further starting structures for DFT had a new bond or two between the vacancy's anions. Those gave no clearly lower form. Also relaxed: the same site from a starting structure with bonded anions, 1.03 eV higher (its largest move is O's 1.78 Å, its shortest new contact is O–O at 1.43 Å and its highest filled level lies about 1.3 eV above the valence band); the same site from a starting structure with bonded anions, 1.33 eV higher (its largest move is O's 1.42 Å, its shortest new contact is O–O at 1.31 Å and its highest filled level lies about 0.4 eV above the valence band); the same site from a starting structure with bonded anions, 1.90 eV higher (its largest move is O's 1.44 Å, its shortest new contact is O–O at 1.32 Å and its highest filled level lies about 0.8 eV above the valence band); the same site from a starting structure with bonded anions, 2.08 eV higher; the same site from a starting structure with bonded anions, 2.30 eV higher; the same site from the undistorted crystal, 2.98 eV higher; the same site from a starting structure with bonded anions, 3.46 eV higher.", "Our separate study of its charges, by VASP in the same functional, gave the neutral vacancy 14.84 eV against its element. So a lower form may have been missed here, though that study's supercell and single k-point may account for a few tenths of an eV."]}, "run_times": {"this_property": ["The learned potential PET-OMat, relaxations of a supercell with a vacancy (95 atoms, 1 defect position): 2.0 min on 16 vCPUs (AMD EPYC).", "Our DFT code, r²SCAN relaxation in a fixed cell, 17 runs (4 k-points): from 28 s (96 atoms, 6 steps) to 4.1 min (95 atoms, spin-polarised, 20 steps) on 16 vCPUs (AMD EPYC), summing to 27 min.", "Our DFT code, r²SCAN single point, 17 runs (95 atoms, spin-polarised): from 34 s (4 k-points) to 2.2 min (16 k-points) on 16 vCPUs (AMD EPYC), summing to 14 min.", "Our DFT code, r²SCAN single point, 2 runs (12 atoms): 6 s (32 k-points) and 16 s (128 k-points) on 4 vCPUs (AMD EPYC).", "Together these used 11 vCPU-hours.", "Its runs, timed or not, include those on the perfect crystal, but not any shared ones behind its element's energy."]}}